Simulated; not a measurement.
{"formula": "Cd2SnGeAs4", "space_group": "I-4", "property": "Mössbauer parameters", "of": {"nucleus": "119Sn"}, "method": {"name": "r²SCAN+rVV10", "program": "dft", "known_error": "In our tests its isomer shifts missed 27 measured ones by 0.12 mm/s on average, and its splittings were typically a quarter off, and too large for tin(II)."}, "notes": ["The parameters are for atoms at rest. Velocities are for the γ ray of 23.87 keV. The splitting has the sign of eQVzz, for the excited level's tabulated quadrupole moment Q of −132 mb (Stone, IAEA, INDC(NDS)-0833, 2021).", "The isomer shift is against CaSnO₃ or SnO₂, from the density at the nucleus by a straight line that is fitted to the measured shifts of 27 sites. How well it ranks similar crystals hasn't been tested.", "Spin–orbit coupling is left out, which can move the gradients at and beside Sn. In our tests it moved some heavy elements' by next to nothing, and Bi's in Bi₂Se₃ by over half."], "caution": "The crystal's structure or ground state is in some doubt; see the notes after the results.", "values": {"sites": {"Sn": {"isomer_shift_mm_per_s": 1.81, "quadrupole_splitting_mm_per_s": 0.02, "Vzz_1e21_V_per_m2": -0.23, "asymmetry": 0, "Vzz_axis": "along c"}}}, "structure": {"cell": {"a": 6.034, "c": 11.614}, "sites": [["Cd", "2a", 0, 0, 0], ["Cd", "2c", 0, 0.5, 0.25], ["Sn", "2b", 0, 0, 0.5], ["Ge", "2d", 0, 0.5, 0.75], ["As", "8g", 0.2337, 0.264, 0.6306]], "relaxed_in": "r²SCAN+rVV10", "starting_structure": "a calculated one from the Materials Project"}, "ground_state": {"method": "r²SCAN+rVV10", "program": "dft", "energy_above_hull_meV_per_atom": 3, "magnetic_order": "none"}, "notes_on_the_results": {"notes": ["By Löwdin's projections, Sn's valence shell holds 1.31 s and 2.23 p electrons, of which the p orbital along the axis of Vzz holds 0.74 electrons, and the two across it 0.74 each on average. These counts move charge from anions to cations, so they compare only between sites with like neighbours, and to about 0.03 electron. In our tests an imbalance of under 0.2 electron followed the gradient poorly. In a few test crystals an s electron was worth about +3.6 mm/s of shift, and a p electron −0.4.", "The remaining notes are on the crystal's structure and ground state.", "In r²SCAN+rVV10, a gap as narrow as this crystal's is often half the real one, or less."]}, "run_times": {"this_property": ["r²SCAN+rVV10 single point with electric field gradients, 2 runs (8 atoms): 18 s (972 k-points) and 28 s (2,000 k-points) on 16 vCPUs (AMD EPYC).", "r²SCAN+rVV10 single point (8 atoms, 432 k-points): 14 s on 16 vCPUs (AMD EPYC).", "Together these used 16 vCPU-minutes."]}}